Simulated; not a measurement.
{"formula": "FrFe2Cl6", "space_group": "C2", "property": "effective masses", "method": {"name": "r²SCAN+U+rVV10 without spin–orbit coupling or phonons, as the bare bands' conductivity masses, averaged over each edge's carriers at 300 K", "program": "The DFT code and BoltzTraP2 26.3.1"}, "notes": ["A carrier's mass is the harmonic mean over directions.", "The distance to the next band is the least at one k-point, among the states within 0.1 eV of the edge.", "The moments are held in their order, which a real crystal may have lost at 300 K. Another order, even of nearly the same energy, can halve or double a heavy mass.", "Values are capped at 50 mₑ. A heavier mass is only rough, and the interpolation's noise can make it far too light.", "These masses can depend strongly on the U, and with the same U two codes differed by a quarter in one of our tests. Real carriers in such a crystal may hop as small polarons, which are left out.", "Coordinates of k are in the reciprocal axes of the conventional cell.", "The remaining notes are on the crystal's structure and ground state.", "Nearly all the compounds of Fr from which the hull is built are copies of like elements' compounds, so a missing competing phase is likelier than usual.", "In our tests on five chlorides and bromides, the gap in r²SCAN with a U was up to 1.5 eV too narrow.", "r²SCAN+U+rVV10 can choose the wrong magnetic order, or give one to a crystal that really has none.", "With a U, an order of the d orbitals can distort a crystal far more than it really does."], "caution": "Some of these results are doubtful; see the notes after them.", "structure": {"cell": {"a": 13.019, "b": 14.987, "c": 6.152, "beta": 99.89}, "sites": [["Fr", "2a", 0, 0, 0], ["Fr", "2b", 0, 0.286, 0.5], ["Fe", "4c", 0.1853, 0.5736, 0.3915], ["Fe", "4c", 0.1944, 0.7238, 0.8787], ["Cl", "4c", 0.112, 0.8392, 0.7094], ["Cl", "4c", 0.1211, 0.4554, 0.2157], ["Cl", "4c", 0.1266, 0.6999, 0.2178], ["Cl", "4c", 0.1315, 0.2146, 0.0413], ["Cl", "4c", 0.1313, 0.5807, 0.719], ["Cl", "4c", 0.1431, 0.0729, 0.549]], "relaxed_in": "r²SCAN+U+rVV10 (U = 2.5 eV on Fe)", "starting_structure": "a guess, made by putting other elements into another crystal's structure, with its cell estimated from like compounds, by learned potentials and a fit to DFT's volumes"}, "values": {"electron_mass_mₑ": 14, "electron_masses_by_direction_mₑ": {"along c": 4.6, "along b": "over 50", "normal to the bc plane": "over 50"}, "electron_density_of_states_mass_mₑ": 10, "effective_density_of_conduction_states_at_300_K_per_cm3": 8.2e+20, "conduction_bottom_at": "zone-boundary point k = (0, 0, 0.5)", "distance_to_the_next_conduction_band_of_its_spin_eV": 0.02, "hole_mass_mₑ": 20, "hole_masses_by_direction_mₑ": {"along c": 6.9, "normal to the bc plane": "over 50", "along b": "over 50"}, "hole_density_of_states_mass_mₑ": 11, "effective_density_of_valence_states_at_300_K_per_cm3": 9.6e+20, "valence_top_at": "zone-boundary point k = (0, 1, 0)", "distance_to_the_next_valence_band_of_its_spin_eV": 0.67}, "ground_state": {"method": "r²SCAN+U+rVV10", "program": "dft", "energy_above_hull_meV_per_atom": 104, "magnetic_order": "antiferromagnetic"}, "notes_on_the_results": {"notes": ["Electrons, whose edge lies at the zone-boundary point k = (0, 0, 0.5): 4.58 mₑ along c, 550 along b and 750 normal to the bc plane, with a harmonic mean of 13.5. Their density-of-states mass, with all bands and valleys, is 10.2 mₑ. At the edge's own wavevector, the next band of its spin lies 0.11 eV higher. Among the states within 0.1 eV of the edge, that vertical distance falls to about 0.02 eV.", "Holes, whose edge lies at the zone-boundary point k = (0, 1, 0): 6.86 mₑ along c, 310 normal to the bc plane and 340 along b, with a harmonic mean of 19.7. Their density-of-states mass, with all bands and valleys, is 11.4 mₑ. At the edge's own wavevector, the next band of its spin lies 0.80 eV lower. Among the states within 0.1 eV of the edge, that vertical distance falls to about 0.67 eV.", "The remaining notes are on the crystal's structure and ground state.", "The crystal's relaxation began in space group C2/c with 18 atoms in the primitive cell, and didn't keep that symmetry."], "on_the_method": {"known_error": "We have no test on magnets or on bands as narrow as its electrons' and holes', whose masses depend strongly on the functional and the U, and whose real carriers often hop as small polarons."}}, "run_times": {"this_property": ["r²SCAN+U+rVV10 single point with band energies, 5 runs (18 atoms, 72 k-points, spin-polarised): from 2.5 min (bands at 1 k-point) to 13 min (bands at 320 k-points) on 16 vCPUs, summing to 41 min.", "BoltzTraP2, band interpolation and Boltzmann transport (18 atoms, 12 bands, 293 irreducible k-points): 6 s on 4 vCPUs (Intel Xeon).", "Together these used 11 vCPU-hours."]}}